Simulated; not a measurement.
{"formula": "Al3CrS6", "space_group": "R3", "property": "dielectric response", "method": {"name": "r²SCAN finite displacements for the vibrations and the Born charges, by forces and Berry phases, and HSE06 perturbation theory for the electronic permittivity, at 0 K, in its magnetic order and averaged over that order's domains", "program": "dft", "known_error": "In our tests of this method on magnetic insulators in which HSE06 gave a value, most of them with a U, the electronic permittivity was typically 5% from the measured one (12 crystals, whose mean errors reached 10%), and the static one typically 7% (15, many measured at room temperature, whose mean errors reached 21%)."}, "notes": ["Perturbation theory here doesn't take r²SCAN with spin, so the electronic permittivity is HSE06's, on the same structure.", "The indices and the reflectance, at normal incidence, hold well below the gap and above the vibrations, and the polarisability is by Clausius and Mossotti's relation. A single permittivity is a mean over directions, and the single index and the reflectance follow from the mean electronic permittivity. The principal indices are listed lowest first, and the birefringence is their spread.", "Tensors have x along a and y in the plane of a and b, and a Born tensor is that of the atom at its site's listed position, with a row for each direction of the field. An element's sites are numbered in the structure's order.", "The listed frequencies are harmonic, at Γ and transverse, with each degenerate set given once. Stability away from Γ wasn't calculated.", "The static permittivity is for a cell that keeps its shape, so it leaves out any part from a piezoelectric strain.", "The remaining notes are on the crystal's structure and ground state.", "r²SCAN can choose the wrong magnetic order, or give one to a crystal that really has none."], "caution": "The crystal's structure or ground state is in some doubt; see the notes after the results.", "structure": {"cell": {"a": 6.009, "c": 16.947}, "sites": [["Al", "3a", 0, 0, 0], ["Al", "3a", 0, 0, 0.1782], ["Al", "3a", 0, 0, 0.4976], ["Cr", "3a", 0, 0, 0.8225], ["S", "9b", 0.0099, 0.3216, 0.0878], ["S", "9b", 0.0208, 0.6771, 0.5778]], "relaxed_in": "r²SCAN", "starting_structure": "a calculated one from the Alexandria database"}, "values": {"static_permittivity": 13.3, "electronic_permittivity": 6.55, "ionic_permittivity": 6.75, "refractive_index": 2.56, "principal_refractive_indices": [2.459, 2.608, 2.608], "birefringence": 0.149, "reflectance_below_the_gap": 0.192, "electronic_polarisability_Å3_per_formula_unit": 27.4, "static_permittivity_tensor": [[13.5, 0, 0], [0, 13.5, 0], [0, 0, 12.9]], "electronic_permittivity_tensor": [[6.8, 0, 0], [0, 6.8, 0], [0, 0, 6.05]], "born_charges_e": [{"site": "Al1", "mean": 3.66, "tensor": [[2.87, -0.23, 0], [0.23, 2.87, 0], [0, 0, 5.23]]}, {"site": "Al2", "mean": 2.89, "tensor": [[3.47, 0.27, 0], [-0.27, 3.47, 0], [0, 0, 1.73]]}, {"site": "Al3", "mean": 3.17, "tensor": [[3.82, -0.41, 0], [0.41, 3.82, 0], [0, 0, 1.86]]}, {"site": "Cr", "mean": 2.03, "tensor": [[2.45, 0.22, 0], [-0.22, 2.45, 0], [0, 0, 1.2]]}, {"site": "S1", "mean": -1.96, "tensor": [[-2.2, 0.34, 0.39], [0.22, -1.99, -0.5], [0.32, -0.54, -1.71]]}, {"site": "S2", "mean": -1.95, "tensor": [[-2.45, -0.01, -0.35], [0, -1.78, 0.13], [-0.45, 0.09, -1.63]]}], "infrared_active_frequencies_cm-1": [170, 177, 191, 204, 225, 240, 249, 278, 296, 303, 312, 314, 343, 354, 358, 378, 383, 415], "permittivity_that_each_adds": [0.16, 0.66, 0.04, 0.07, 0.31, 1.39, 0.07, 0.01, 0.0, 0.0, 0.8, 0.03, 2.29, 0.59, 0.25, 0.03, 0.01, 0.03], "other_optical_frequencies_cm-1": [], "highest_polar_longitudinal_frequency_cm-1": 453}, "ground_state": {"method": "r²SCAN", "program": "dft", "energy_above_hull_meV_per_atom": 38, "magnetic_order": "antiferromagnetic"}, "notes_on_the_results": {"notes": ["Of the 6.75 that the ions add to the mean permittivity, 2.29 comes from the vibration at 343 cm⁻¹ (kinetic energy 45% Al, 44% S and 11% Cr), 1.39 from that at 240 cm⁻¹ (53% Al and 44% S) and 0.80 from that at 312 cm⁻¹ (47% Al, 35% S and 18% Cr). The lowest vibration that adds 0.1 or more is at 170 cm⁻¹ (55% Al, 30% S and 15% Cr), and adds 0.16. The polar vibrations' mean frequency, weighted by what each adds and taken over inverse squares, is 265 cm⁻¹.", "The lowest optical vibration's kinetic energy is 55% Al, 30% S and 15% Cr, and the highest one's 66% Al, 18% S and 16% Cr.", "For comparison, the crystal was relaxed again and calculated wholly in PBEsol, with a U of 2.8 eV on Cr. Its volume there is 1.2% smaller. Its gap on the k-mesh is then 1.75 eV. That gives a mean electronic permittivity of 7.86 and a static one of 14.1, with the lowest vibration at 162 cm⁻¹. That relaxation, and any run in PBEsol with phonons or Berry phases, count in this record's times, but not in its values.", "The remaining notes are on the crystal's structure and ground state.", "Without a U, the gap in r²SCAN of a compound with moments on an open d shell can be several times too narrow."]}, "run_times": {"this_property": ["r²SCAN finite-difference Γ-point phonons with their ground state (20 atoms, 48 k-points, spin-polarised): 8.6 min on 16 vCPUs (AMD EPYC).", "r²SCAN single point with Berry-phase polarisation, 61 runs (20 atoms, 100 k-points, spin-polarised): 19 to 78 s each on 16 vCPUs, summing to 33 min.", "HSE06 single point (20 atoms, 18 k-points, spin-polarised): 32 s on 16 vCPUs (Intel Xeon).", "HSE06 DFPT permittivity and Born charges with their ground state (20 atoms, 18 k-points, further k-points of its own for the field's response, spin-polarised): 4.3 min on 32 vCPUs (AMD EPYC).", "PBEsol+U single point (20 atoms, 32 k-points, spin-polarised): 11 s on 4 vCPUs (AMD EPYC).", "PBEsol+U single point (20 atoms, 120 k-points, spin-polarised): 26 s on 16 vCPUs (AMD EPYC).", "PBEsol+U relaxation (20 atoms, 32 k-points, spin-polarised, 5 steps): 14 s on 16 vCPUs (AMD EPYC).", "PBEsol+U single point with band energies, 2 runs (20 atoms, 120 k-points, spin-polarised): 27 s (bands at 22 k-points) and 44 s (bands at 113 k-points) on 16 vCPUs (AMD EPYC).", "PBEsol+U DFPT Γ-point phonons, permittivity and Born charges with their ground state (20 atoms, 48 k-points, further k-points of its own for the field's response, spin-polarised): 4.2 min on 16 vCPUs (Intel Xeon).", "Together these used 15 vCPU-hours."]}}